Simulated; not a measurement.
{"material": "Ba on GaN(10-10)", "family": "contacts to nitride semiconductors", "design": {"semiconductor": "GaN", "face": "(10-10)", "contact": "Ba"}, "name": "Ba on GaN(10-10)", "semiconductor": "GaN", "semiconductor_face": "(10-10)", "contact": "Ba", "contact_structure": "bcc", "contact_space_group": "Im-3m", "spin": "none, so any magnetic order is left out", "terminating_element": null, "segregated_element": null, "method": "Periodic cells of alternating semiconductor and contact, each with two interfaces and its own orientation of the contact, which takes the strain. The learned potential PET-MAD chose each cell's endings and arrangement. Our DFT code then relaxed all but the semiconductor's middle in r²SCAN (PAW, 480 eV). A barrier joins r²SCAN's Fermi level to the bulk's HSE06 band edges through the electrostatic potential in that middle, with spin–orbit coupling in the valence edge. It and the interface energy are means of the cell's two interfaces. The interface energy is against the bulk semiconductor and the strained contact, whose strain energy is the learned potential's, at the chemical potentials given, which are in the middle of any range that is left free, and against the pure element for any added atoms. That with no reservoir has each cell at the potentials that favour it least, of those that the two crystals allow. A relaxation has settled once its forces are under 0.12 eV/Å and the next step promises under 0.03 eV, or once they are under 0.35 eV/Å and two steps have gained under 0.03 eV.", "check_against_measurements": {"summary": "This method failed its comparison with measurements on such contacts. Against published electron barriers of 13 contacts on GaN and AlN, it was 1.16 eV off (root mean square), though studies of n-type and p-type layers differ by more than that among themselves. Within one study, the difference between two contacts was 1.00 eV off, which is worse than the 0.42 eV of predicting none. AlGaN₂, BN, most compounds and interface energies are unchecked. That comparison came before the search was made to favour stoichiometric faces, and a rerun of most of its cases was still worse than predicting none. The calculated gaps of GaN and AlN are 3.15 and 5.61 eV, against a measured 3.43 (Liu et al., MRS Proceedings) and 6.02 (Physical Review B 82, 075208, 2010). So these values are this method's, and aren't known to be a real contact's.", "properties": {}}, "notes": ["every interface is clean and at 0 K; the search lets the outer 3 to 4 Å of each crystal mix, which for a reactive metal can take up most or all of the contact, as that may be only 11 Å thick", "the search is short and can miss the lowest arrangement, and the barriers have no image lowering or band bending", "the k-mesh is shifted to leave out the zone's centre, so states at a band's very edge aren't sampled; a negative barrier means that the Fermi level lies in the band, and its size is rough", "VASP supplied the band edges' small steps from the k-mesh to the true extrema, and the spin–orbit shift", "in choosing the cells, any more or less N than a stoichiometric face has was priced at whichever end of the semiconductor's range of chemical potentials favours it least"], "caution": "Some of these results are doubtful; see the notes after them.", "electron_barrier_eV": 1.02, "hole_barrier_eV": 2.13, "hse06_band_gap_eV": 3.15, "interface_energy_J_per_m2": 0.3, "interface_energy_with_no_reservoir_J_per_m2": 0.33, "values_are": "means over the cells", "cells_without_a_result": 0, "barrier_standard_error_eV": 0.22, "barrier_standard_error_is": "from these cells' scatter", "chemical_potentials_against_the_elements_eV": {"Ga": -0.65, "N": -0.65, "Ba": 0.0}, "cells": [{"contact_face": "(100)", "contact_strains_percent": [2.5, -5.6], "area_angstrom2": 49.7, "formula": "Ba12Ga45N45", "electron_barrier_eV": 0.8, "hole_barrier_eV": 2.35, "interface_energy_J_per_m2": 0.28, "rough_electron_barriers_at_the_semiconductors_upper_and_lower_faces_from_the_field_in_its_middle_eV": [0.4, 1.2], "k_mesh": [6, 4, 1], "largest_force_eV_per_angstrom": 0.079, "relaxation_settled": true, "thickest_mixed_layer_angstrom": 4.9, "contact_atoms": 12, "contact_atoms_over_3.6_angstrom_from_the_semiconductors": 0, "structure_from_the_learned_potential": {"lattice_angstrom": [[0.0, 5.194, 0.0], [-9.565, 0.0, 0.0], [2.54, -1.385, 33.046]], "species": ["Ga", "N", "Ba", "Ba", "Ba", "Ga", "Ga", "Ga", "N", "N", "N", "N", "N", "N", "Ga", "Ga", "Ga", "Ga", "Ga", "Ga", "N", "N", "N", "N", "N", "N", "Ga", "Ga", "Ga", "Ga", "N", "Ga", "N", "Ga", "N", "Ga", "N", "Ga", "N", "Ga", "N", "Ga", "N", "Ga", "N", "Ga", "N", "Ga", "N", "Ga", "N", "Ga", "N", "Ga", "N", "Ga", "N", "Ga", "N", "Ga", "N", "Ga", "N", "Ga", "N", "Ga", "N", "Ga", "N", "Ga", "N", "Ga", "N", "Ga", "N", "Ga", "N", "Ga", "Ga", "Ga", "N", "N", "N", "Ga", "N", "N", "N", "Ga", "Ga", "Ba", "Ba", "Ba", "N", "N", "Ga", "Ba", "Ba", "Ga", "Ba", "Ba", "Ba", "Ba"], "cartesian_positions_angstrom": [[-4.656, 0.403, -12.991], [-7.874, 0.222, -12.274], [-0.054, 1.988, -12.283], [-3.12, 3.074, -12.27], [-6.466, 2.941, -12.17], [-7.942, 5.127, -10.304], [-1.622, 5.085, -9.901], [-4.776, 5.219, -10.268], [-1.597, 3.198, -10.102], [-7.988, 3.173, -10.108], [-4.783, 3.214, -10.112], [-9.535, 0.625, -9.295], [-6.385, 0.622, -9.282], [-3.216, 0.625, -9.192], [0.022, 2.599, -9.148], [-6.38, 2.578, -9.14], [-3.224, 2.579, -9.142], [-9.544, 5.184, -7.355], [-6.372, 5.175, -7.414], [-3.214, 5.178, -7.32], [-0.006, 3.227, -7.335], [-6.372, 3.219, -7.329], [-3.196, 3.227, -7.332], [-1.59, 0.635, -6.461], [-7.953, 0.639, -6.474], [-4.806, 0.629, -6.447], [-7.968, 2.592, -6.421], [-1.6, 2.589, -6.42], [-4.786, 2.582, -6.411], [-4.787, -0.0, -4.59], [-4.784, 3.24, -4.593], [-1.591, -0.002, -4.592], [-1.594, 3.236, -4.597], [-7.968, 0.004, -4.603], [-7.971, 3.241, -4.598], [-6.377, 2.599, -3.682], [-6.377, 0.642, -3.682], [-3.188, 2.599, -3.682], [-3.188, 0.642, -3.682], [0.0, 2.599, -3.682], [0.0, 0.642, -3.682], [-3.188, 0.002, -1.841], [-3.188, 3.239, -1.841], [0.0, 0.002, -1.841], [0.0, 3.239, -1.841], [-6.377, 0.002, -1.841], [-6.377, 3.239, -1.841], [-4.783, 2.599, -0.92], [-4.783, 0.642, -0.92], [-1.594, 2.599, -0.92], [-1.594, 0.642, -0.92], [-7.971, 2.599, -0.92], [-7.971, 0.642, -0.92], [-1.594, 0.002, 0.92], [-1.594, 3.239, 0.92], [-7.971, 0.002, 0.92], [-7.971, 3.239, 0.92], [-4.783, 0.002, 0.92], [-4.783, 3.239, 0.92], [-3.188, 2.599, 1.841], [-3.188, 0.642, 1.841], [0.0, 2.599, 1.841], [0.0, 0.642, 1.841], [-6.377, 2.599, 1.841], [-6.377, 0.642, 1.841], [0.0, 0.002, 3.682], [0.0, 3.239, 3.682], [-6.377, 0.002, 3.682], [-6.377, 3.239, 3.682], [-3.188, 0.002, 3.682], [-3.188, 3.239, 3.682], [-1.57, 2.583, 4.555], [-1.603, 0.632, 4.592], [-7.966, 2.609, 4.668], [-7.967, 0.646, 4.597], [-4.807, 2.597, 4.56], [-4.779, 0.646, 4.599], [-4.832, 5.187, 6.401], [-1.553, 5.167, 6.394], [-7.969, 5.21, 6.414], [-4.811, 3.243, 6.46], [-1.564, 3.225, 6.452], [-7.954, 3.226, 6.607], [-3.189, 2.48, 6.973], [-9.574, 0.571, 7.351], [-3.198, 0.635, 7.38], [-6.376, 0.624, 7.39], [-0.012, 2.518, 7.533], [-6.337, 2.594, 7.585], [-8.028, 4.653, 9.439], [-4.896, 0.511, 9.488], [-1.563, 0.495, 9.522], [-5.989, 3.019, 9.552], [-0.189, 2.762, 9.456], [-2.054, 4.124, 12.703], [-8.971, 2.099, 11.821], [-5.304, 3.321, 12.091], [0.048, 4.432, 14.017], [-2.596, 1.491, 14.688], [-7.318, 1.288, 15.482], [-4.864, 3.9, 18.278], [-0.362, 4.116, 17.322]]}, "structure_relaxed_in_r2scan": {"lattice_angstrom": [[0.0, 5.194, 0.0], [-9.565, 0.0, 0.0], [2.446, -1.25, 33.259]], "species": ["Ga", "N", "Ba", "Ba", "Ba", "Ga", "Ga", "Ga", "N", "N", "N", "N", "N", "N", "Ga", "Ga", "Ga", "Ga", "Ga", "Ga", "N", "N", "N", "N", "N", "N", "Ga", "Ga", "Ga", "Ga", "N", "Ga", "N", "Ga", "N", "Ga", "N", "Ga", "N", "Ga", "N", "Ga", "N", "Ga", "N", "Ga", "N", "Ga", "N", "Ga", "N", "Ga", "N", "Ga", "N", "Ga", "N", "Ga", "N", "Ga", "N", "Ga", "N", "Ga", "N", "Ga", "N", "Ga", "N", "Ga", "N", "Ga", "N", "Ga", "N", "Ga", "N", "Ga", "Ga", "Ga", "N", "N", "N", "Ga", "N", "N", "N", "Ga", "Ga", "Ba", "Ba", "Ba", "N", "N", "Ga", "Ba", "Ba", "Ga", "Ba", "Ba", "Ba", "Ba"], "cartesian_positions_angstrom": [[-4.498, 0.332, -13.007], [-7.847, 0.276, -12.25], [-0.011, 2.111, -12.21], [-3.13, 2.944, -12.186], [-6.39, 2.911, -12.164], [-7.942, 5.148, -10.297], [-1.634, 5.143, -10.066], [-4.767, 5.227, -10.238], [-1.595, 3.218, -10.06], [-7.982, 3.199, -10.096], [-4.784, 3.241, -10.064], [-9.55, 0.654, -9.298], [-6.381, 0.639, -9.263], [-3.207, 0.655, -9.179], [0.017, 2.629, -9.135], [-6.387, 2.594, -9.132], [-3.21, 2.607, -9.111], [-9.555, 5.206, -7.401], [-6.376, 5.196, -7.411], [-3.202, 5.196, -7.343], [0.0, 3.254, -7.312], [-6.38, 3.245, -7.313], [-3.191, 3.248, -7.292], [-1.584, 0.646, -6.455], [-7.969, 0.647, -6.465], [-4.799, 0.647, -6.441], [-7.97, 2.603, -6.419], [-1.591, 2.602, -6.415], [-4.792, 2.6, -6.411], [-4.787, 0.002, -4.603], [-4.784, 3.243, -4.579], [-1.59, 0.003, -4.607], [-1.593, 3.243, -4.582], [-7.971, 0.004, -4.614], [-7.971, 3.242, -4.585], [-6.377, 2.599, -3.682], [-6.377, 0.642, -3.682], [-3.188, 2.599, -3.682], [-3.188, 0.642, -3.682], [0.0, 2.599, -3.682], [0.0, 0.642, -3.682], [-3.188, 0.002, -1.841], [-3.188, 3.239, -1.841], [0.0, 0.002, -1.841], [0.0, 3.239, -1.841], [-6.377, 0.002, -1.841], [-6.377, 3.239, -1.841], [-4.783, 2.599, -0.92], [-4.783, 0.642, -0.92], [-1.594, 2.599, -0.92], [-1.594, 0.642, -0.92], [-7.971, 2.599, -0.92], [-7.971, 0.642, -0.92], [-1.594, 0.002, 0.92], [-1.594, 3.239, 0.92], [-7.971, 0.002, 0.92], [-7.971, 3.239, 0.92], [-4.783, 0.002, 0.92], [-4.783, 3.239, 0.92], [-3.188, 2.599, 1.841], [-3.188, 0.642, 1.841], [0.0, 2.599, 1.841], [0.0, 0.642, 1.841], [-6.377, 2.599, 1.841], [-6.377, 0.642, 1.841], [0.0, 0.002, 3.682], [0.0, 3.239, 3.682], [-6.377, 0.002, 3.682], [-6.377, 3.239, 3.682], [-3.188, 0.002, 3.682], [-3.188, 3.239, 3.682], [-1.572, 2.594, 4.569], [-1.597, 0.645, 4.569], [-7.966, 2.602, 4.688], [-7.969, 0.64, 4.592], [-4.802, 2.587, 4.558], [-4.778, 0.639, 4.582], [-4.816, 5.176, 6.407], [-1.536, 5.178, 6.373], [-7.954, 5.202, 6.432], [-4.782, 3.229, 6.412], [-1.558, 3.225, 6.451], [-7.948, 3.217, 6.596], [-3.176, 2.465, 7.008], [-9.557, 0.563, 7.347], [-3.173, 0.615, 7.344], [-6.359, 0.605, 7.374], [-0.015, 2.494, 7.568], [-6.299, 2.562, 7.53], [-7.9, 4.582, 9.509], [-4.814, 0.552, 9.545], [-1.537, 0.025, 9.461], [-5.858, 3.0, 9.412], [-0.291, 2.86, 9.445], [-2.823, 4.944, 12.752], [-10.006, 2.424, 12.002], [-5.336, 2.948, 11.974], [-0.867, 4.732, 14.384], [-2.933, 1.974, 15.214], [-7.515, 0.935, 15.037], [-5.026, 4.058, 18.557], [-0.212, 3.934, 17.591]]}}, {"contact_face": "(110)", "contact_strains_percent": [-1.9, -7.0], "area_angstrom2": 66.2, "formula": "Ba21Ga64N65", "electron_barrier_eV": 1.24, "hole_barrier_eV": 1.91, "interface_energy_J_per_m2": 0.31, "rough_electron_barriers_at_the_semiconductors_upper_and_lower_faces_from_the_field_in_its_middle_eV": [1.33, 1.15], "k_mesh": [4, 4, 1], "largest_force_eV_per_angstrom": 0.087, "relaxation_settled": true, "thickest_mixed_layer_angstrom": 4.2, "contact_atoms": 21, "contact_atoms_over_3.6_angstrom_from_the_semiconductors": 5, "structure_from_the_learned_potential": {"lattice_angstrom": [[6.377, 5.194, 0.0], [-6.377, 5.194, 0.0], [-6.547, -0.007, 39.546]], "species": ["N", "Ga", "Ba", "Ba", "Ba", "Ba", "N", "N", "N", "Ga", "N", "Ga", "Ga", "Ga", "N", "Ga", "Ga", "N", "Ga", "N", "N", "Ga", "N", "Ga", "N", "N", "N", "Ga", "Ga", "N", "N", "N", "N", "Ga", "Ga", "Ga", "Ga", "Ga", "N", "Ga", "N", "Ga", "N", "Ga", "N", "Ga", "N", "Ga", "N", "Ga", "N", "Ga", "N", "Ga", "N", "Ga", "N", "Ga", "N", "Ga", "N", "Ga", "N", "Ga", "N", "Ga", "N", "Ga", "N", "Ga", "N", "Ga", "N", "Ga", "N", "Ga", "N", "Ga", "N", "Ga", "N", "Ga", "N", "Ga", "N", "Ga", "N", "Ga", "N", "Ga", "N", "Ga", "N", "Ga", "N", "Ga", "N", "Ga", "N", "Ga", "N", "Ga", "Ga", "Ga", "Ga", "N", "N", "N", "N", "N", "Ga", "N", "N", "Ga", "N", "Ga", "Ga", "N", "Ga", "Ga", "N", "Ga", "Ga", "N", "N", "Ga", "Ga", "N", "Ga", "N", "N", "N", "Ba", "Ba", "Ba", "Ba", "Ba", "Ga", "Ba", "Ba", "Ba", "Ba", "Ba", "Ba", "Ba", "Ba", "Ba", "Ba", "Ba", "Ba"], "cartesian_positions_angstrom": [[4.148, 3.868, -15.164], [-3.963, 5.493, -13.78], [3.556, 3.534, -12.608], [2.132, 7.729, -12.375], [0.016, 2.16, -12.247], [-1.594, 5.421, -11.068], [-1.615, 2.857, -10.393], [1.559, 3.215, -10.223], [-1.602, 8.407, -10.166], [-4.764, 5.121, -10.088], [1.613, 8.414, -10.072], [1.599, 5.094, -9.963], [4.792, 5.044, -9.74], [-3.25, 7.766, -9.212], [0.028, 0.625, -9.207], [-3.122, 2.595, -9.226], [-0.066, 2.613, -9.219], [-3.286, 5.87, -9.189], [0.026, 7.776, -9.196], [3.184, 5.801, -9.16], [0.096, 5.866, -9.17], [-3.181, 5.191, -7.396], [-0.01, 3.232, -7.391], [-0.013, 5.201, -7.368], [3.178, 3.234, -7.369], [-3.171, 3.225, -7.384], [-0.008, 8.432, -7.354], [0.039, 10.372, -7.293], [3.163, 5.176, -7.266], [4.793, 5.832, -6.443], [-1.602, 5.829, -6.452], [-4.764, 5.831, -6.422], [1.579, 5.833, -6.411], [1.602, 7.79, -6.448], [1.587, 2.59, -6.444], [-1.601, 7.782, -6.442], [-1.594, 2.602, -6.437], [1.589, 5.191, -4.578], [1.591, 3.235, -4.61], [-1.595, 5.196, -4.601], [-1.593, 3.238, -4.607], [4.785, 5.191, -4.584], [-1.597, 8.43, -4.608], [-4.777, 5.191, -4.584], [1.596, 8.43, -4.609], [0.0, 2.599, -3.682], [0.0, 0.642, -3.682], [-3.188, 2.599, -3.682], [3.188, 5.836, -3.682], [3.188, 2.599, -3.682], [-3.188, 5.836, -3.682], [0.0, 7.792, -3.682], [0.0, 5.836, -3.682], [3.188, 5.196, -1.841], [3.188, 3.239, -1.841], [0.0, 5.196, -1.841], [0.0, 3.239, -1.841], [0.0, 0.002, -1.841], [0.0, 8.433, -1.841], [-3.188, 5.196, -1.841], [-3.188, 3.239, -1.841], [1.594, 2.599, -0.92], [-4.783, 5.836, -0.92], [-1.594, 2.599, -0.92], [4.783, 5.836, -0.92], [-1.594, 7.792, -0.92], [-1.594, 5.836, -0.92], [1.594, 7.792, -0.92], [1.594, 5.836, -0.92], [4.783, 5.196, 0.92], [-1.594, 8.433, 0.92], [1.594, 5.196, 0.92], [1.594, 3.239, 0.92], [-4.783, 5.196, 0.92], [1.594, 8.433, 0.92], [-1.594, 5.196, 0.92], [-1.594, 3.239, 0.92], [3.188, 2.599, 1.841], [-3.188, 5.836, 1.841], [0.0, 2.599, 1.841], [0.0, 0.642, 1.841], [0.0, 7.792, 1.841], [0.0, 5.836, 1.841], [-3.188, 2.599, 1.841], [3.188, 5.836, 1.841], [0.0, 0.002, 3.682], [0.0, 8.433, 3.682], [3.188, 5.196, 3.682], [3.188, 3.239, 3.682], [-3.188, 5.196, 3.682], [-3.188, 3.239, 3.682], [0.0, 5.196, 3.682], [0.0, 3.239, 3.682], [-1.594, 7.794, 4.592], [-1.594, 5.838, 4.605], [1.594, 2.598, 4.592], [-4.784, 5.836, 4.605], [1.594, 7.791, 4.59], [1.595, 5.834, 4.608], [-1.593, 2.602, 4.594], [4.782, 5.838, 4.603], [4.781, 5.204, 6.433], [-1.589, 5.198, 6.438], [-4.783, 5.194, 6.437], [1.597, 5.193, 6.444], [1.589, 8.433, 6.423], [1.595, 3.239, 6.43], [-1.592, 3.243, 6.436], [-1.593, 8.442, 6.444], [-3.185, 5.853, 7.353], [-3.188, 7.799, 7.335], [0.002, 5.839, 7.369], [-0.005, 0.648, 7.366], [0.002, 7.786, 7.337], [3.194, 5.834, 7.378], [3.195, 7.802, 7.354], [-0.01, 2.616, 7.369], [-3.274, 3.286, 9.132], [-3.193, 5.184, 9.166], [-0.051, 10.383, 9.173], [0.081, 3.281, 9.17], [0.027, 5.195, 9.202], [3.228, 5.215, 9.207], [3.185, 3.224, 9.226], [-0.023, 8.404, 9.213], [1.573, 2.508, 9.967], [1.612, 7.777, 10.007], [-4.789, 5.8, 10.166], [-1.611, 7.772, 10.179], [1.615, 5.837, 10.208], [-1.588, 5.764, 10.211], [4.791, 5.535, 10.317], [-1.608, 2.849, 11.05], [0.043, 9.998, 12.179], [3.086, 4.641, 12.256], [-3.232, 5.882, 12.396], [0.142, 6.217, 12.412], [0.683, 2.8, 13.847], [-0.011, 5.206, 16.225], [-1.664, 1.64, 16.025], [3.143, 2.764, 16.265], [-4.991, 4.115, 16.227], [-2.502, 4.78, 19.73], [2.306, 6.02, 19.759], [0.656, 2.136, 19.8], [-0.854, 8.652, 19.816], [-4.66, 4.09, 23.501], [-0.49, 5.24, 23.591], [-1.722, 1.603, 23.72], [3.064, 3.159, 23.378]]}, "structure_relaxed_in_r2scan": {"lattice_angstrom": [[6.377, 5.194, 0.0], [-6.377, 5.194, 0.0], [-6.663, 0.231, 39.791]], "species": ["N", "Ga", "Ba", "Ba", "Ba", "Ba", "N", "N", "N", "Ga", "N", "Ga", "Ga", "Ga", "N", "Ga", "Ga", "N", "Ga", "N", "N", "Ga", "N", "Ga", "N", "N", "N", "Ga", "Ga", "N", "N", "N", "N", "Ga", "Ga", "Ga", "Ga", "Ga", "N", "Ga", "N", "Ga", "N", "Ga", "N", "Ga", "N", "Ga", "N", "Ga", "N", "Ga", "N", "Ga", "N", "Ga", "N", "Ga", "N", "Ga", "N", "Ga", "N", "Ga", "N", "Ga", "N", "Ga", "N", "Ga", "N", "Ga", "N", "Ga", "N", "Ga", "N", "Ga", "N", "Ga", "N", "Ga", "N", "Ga", "N", "Ga", "N", "Ga", "N", "Ga", "N", "Ga", "N", "Ga", "N", "Ga", "N", "Ga", "N", "Ga", "N", "Ga", "Ga", "Ga", "Ga", "N", "N", "N", "N", "N", "Ga", "N", "N", "Ga", "N", "Ga", "Ga", "N", "Ga", "Ga", "N", "Ga", "Ga", "N", "N", "Ga", "Ga", "N", "Ga", "N", "N", "N", "Ba", "Ba", "Ba", "Ba", "Ba", "Ga", "Ba", "Ba", "Ba", "Ba", "Ba", "Ba", "Ba", "Ba", "Ba", "Ba", "Ba", "Ba"], "cartesian_positions_angstrom": [[4.304, 3.689, -15.314], [-3.934, 5.572, -13.994], [3.737, 3.625, -12.766], [2.384, 7.826, -12.32], [0.169, 2.414, -12.296], [-1.608, 5.498, -11.077], [-1.622, 2.88, -10.411], [1.552, 3.195, -10.173], [-1.605, 8.411, -10.161], [-4.787, 5.106, -9.878], [1.616, 8.442, -10.051], [1.59, 5.122, -10.117], [4.779, 5.062, -9.791], [-3.254, 7.798, -9.213], [-0.008, 0.648, -9.164], [-3.113, 2.588, -9.218], [-0.077, 2.638, -9.222], [-3.259, 5.887, -9.16], [0.016, 7.77, -9.208], [3.17, 5.806, -9.17], [0.094, 5.862, -9.187], [-3.166, 5.2, -7.371], [-0.02, 3.242, -7.376], [-0.004, 5.208, -7.399], [3.18, 3.243, -7.35], [-3.171, 3.236, -7.37], [-0.009, 8.438, -7.347], [0.012, 10.377, -7.277], [3.151, 5.183, -7.301], [4.773, 5.84, -6.43], [-1.588, 5.838, -6.443], [-4.772, 5.834, -6.417], [1.578, 5.839, -6.416], [1.597, 7.792, -6.452], [1.584, 2.596, -6.45], [-1.601, 7.789, -6.442], [-1.596, 2.607, -6.432], [1.589, 5.193, -4.59], [1.59, 3.237, -4.605], [-1.592, 5.198, -4.603], [-1.594, 3.242, -4.596], [4.78, 5.191, -4.586], [-1.596, 8.432, -4.598], [-4.778, 5.191, -4.587], [1.597, 8.431, -4.604], [0.0, 2.599, -3.682], [0.0, 0.642, -3.682], [-3.188, 2.599, -3.682], [3.188, 5.836, -3.682], [3.188, 2.599, -3.682], [-3.188, 5.836, -3.682], [0.0, 7.792, -3.682], [0.0, 5.836, -3.682], [3.188, 5.196, -1.841], [3.188, 3.239, -1.841], [0.0, 5.196, -1.841], [0.0, 3.239, -1.841], [0.0, 0.002, -1.841], [0.0, 8.433, -1.841], [-3.188, 5.196, -1.841], [-3.188, 3.239, -1.841], [1.594, 2.599, -0.92], [-4.783, 5.836, -0.92], [-1.594, 2.599, -0.92], [4.783, 5.836, -0.92], [-1.594, 7.792, -0.92], [-1.594, 5.836, -0.92], [1.594, 7.792, -0.92], [1.594, 5.836, -0.92], [4.783, 5.196, 0.92], [-1.594, 8.433, 0.92], [1.594, 5.196, 0.92], [1.594, 3.239, 0.92], [-4.783, 5.196, 0.92], [1.594, 8.433, 0.92], [-1.594, 5.196, 0.92], [-1.594, 3.239, 0.92], [3.188, 2.599, 1.841], [-3.188, 5.836, 1.841], [0.0, 2.599, 1.841], [0.0, 0.642, 1.841], [0.0, 7.792, 1.841], [0.0, 5.836, 1.841], [-3.188, 2.599, 1.841], [3.188, 5.836, 1.841], [0.0, 0.002, 3.682], [0.0, 8.433, 3.682], [3.188, 5.196, 3.682], [3.188, 3.239, 3.682], [-3.188, 5.196, 3.682], [-3.188, 3.239, 3.682], [0.0, 5.196, 3.682], [0.0, 3.239, 3.682], [-1.592, 7.792, 4.598], [-1.594, 5.837, 4.597], [1.595, 2.595, 4.594], [-4.784, 5.834, 4.6], [1.593, 7.79, 4.599], [1.596, 5.833, 4.6], [-1.596, 2.599, 4.596], [4.783, 5.836, 4.596], [4.785, 5.195, 6.431], [-1.588, 5.193, 6.437], [-4.782, 5.185, 6.441], [1.597, 5.187, 6.441], [1.589, 8.429, 6.425], [1.601, 3.232, 6.424], [-1.602, 3.241, 6.427], [-1.583, 8.435, 6.443], [-3.184, 5.844, 7.346], [-3.176, 7.789, 7.332], [0.005, 5.839, 7.35], [-0.006, 0.64, 7.359], [0.014, 7.784, 7.368], [3.199, 5.83, 7.357], [3.187, 7.795, 7.375], [-0.02, 2.605, 7.346], [-3.267, 3.258, 9.145], [-3.18, 5.156, 9.166], [-0.055, 10.366, 9.182], [0.066, 3.277, 9.133], [0.036, 5.198, 9.19], [3.229, 5.222, 9.192], [3.202, 3.218, 9.215], [-0.006, 8.395, 9.224], [1.572, 2.48, 9.841], [1.637, 7.794, 10.147], [-4.793, 5.804, 10.16], [-1.594, 7.776, 10.204], [1.622, 5.795, 10.188], [-1.584, 5.745, 10.197], [4.787, 5.521, 10.321], [-1.58, 2.842, 11.05], [0.024, 9.906, 12.215], [3.088, 4.705, 12.212], [-3.268, 5.939, 12.359], [0.123, 6.147, 12.395], [0.639, 2.818, 13.938], [-0.056, 5.231, 16.288], [-1.79, 1.745, 15.995], [3.153, 2.84, 16.244], [-5.015, 4.287, 16.253], [-2.438, 4.652, 19.87], [2.21, 6.044, 19.813], [0.746, 2.088, 19.86], [-0.985, 8.715, 19.827], [-4.628, 3.868, 23.58], [-0.581, 5.402, 23.702], [-1.564, 1.633, 23.958], [2.863, 3.268, 23.494]]}}], "notes_on_the_results": {"notes": ["in cell 1 none of the contact's atoms is clear of the semiconductor's, so the Fermi level is the reacted layer's, which needn't be a metal", "in all of its cells the two crystals have mixed, so the interface isn't abrupt: the barrier there is that of the mixed layer found, and not of the contact's own crystal and face, and the interface energy includes the heat of that reaction, as far as this thin cell and short search let it go", "the search could add or remove atoms at the chemical potentials given, as if from a reservoir, and the interface energy includes what that gained; had the two crystals been their only source, with pure elements left over, the same cells would give 0.33 J/m², or less if those elements reacted in turn"]}, "run_times": ["structure search with the learned potential PET-MAD, 2 runs (102 to 150 atoms): 770 to 815 s each on 16 vCPUs (AMD EPYC).", "r²SCAN relaxation in our DFT code, 2 runs (102 to 150 atoms): 205 to 236 s each on 16 vCPUs (AMD EPYC).", "r²SCAN single point in our DFT code (102 atoms): 277 s on 16 vCPUs (AMD EPYC).", "r²SCAN single point in our DFT code (150 atoms): 327 s on 16 vCPUs (AMD EPYC)."]}